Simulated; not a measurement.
{"step": "a step that breaks C163–H284, Si176–C181 and Si176–H284 and forms C163–Si176 and C181–H284, which the search gave in place of C–H + H in a bond of the channel → bare C + H₂, in a cell of charge +1", "site": "a dangling bond on C, backed by three Si (a C adatom over a second-layer C)", "place": "0.5 Å into the amorphous SiO₂ from interface 1, the Si face, (0001), of 4H-SiC under SiO₂", "stack": "SiO₂ on the polar faces of 4H-SiC", "model": "The clean cell has 282 atoms and is 11.1 × 11.1 Å in the plane. It repeats 15 Å of 4H-SiC and 11 Å of amorphous SiO₂, with no vacuum. In the plane the 4H-SiC has r²SCAN's lattice constant (a = 3.078 Å). The film is one small, fully bonded network of about 2.2 g/cm³, which stands in for the glass. Interface 1 has 11 Si–O bonds to the film, with one C adatom on three Si. Interface 2 has eight C–Si and three C–O bonds to the film. The cell is one of 48 networks that were annealed by switching bonds under a model of springs, with eight H atoms on chosen sorts of site. The learned potential PET-MAD relaxed the lowest, and r²SCAN chose among eight for a low energy, a clean gap, a small field in the channel and a usual density. The cell was aged until 47 anneals and pushes with PET-MAD proposed nothing that r²SCAN put 0.01 eV lower. r²SCAN then relaxed its atoms and its period. A real interface has many local structures, and this is only one.", "method": "Plane-wave PAW DFT in our DFT code, with waves that fade out about a cutoff of 510 eV and end at 561, the one k-point (¼, ¼, ¼) and 0.01 eV of Gaussian smearing. A model of springs sketched routes for this step, with its possible partners and the sides from which they meet. PET-MAD and another learned potential followed those, and proposed 4 routes. The meta-GGA r²SCAN took a single point at each one's top, and relaxed the ends of each, with all atoms free in a fixed lattice. It ran a climbing-image nudged elastic band of five inner images on 2 of them, and the one with about the lowest top is given, with a preference for the named bonds and for low ends. The screened hybrid HSE06 then relaxed that route's ends and band again. The values in the double range-separated hybrid HISS are single points on HSE06's structures. A charge's periodic images are removed by this study's own solution of Komsa and Pasquarello's model for layered dielectrics. A band edge is the bulk's in the same functional, lined up by the potential in its layer. Every functional's start, top and end were solved with a search for lower electronic states. This is one step at one site of one model, and another mechanism can be lower. The energies have no vibrations, tunnelling or temperature.", "known_errors": "Against 10 measured activation energies of H₂'s reaction with dangling bonds and of the H's loss, with zero-point terms, HSE06 was 0.35 eV off on average (16% of their size). That missed our marks, but beat predicting no change between like cases. The others' mean misses were: HISS 0.36 eV (17%), r²SCAN 0.39 eV (18%). At the Si and Ge of a channel, its barriers counted from H₂ in the gas were on average 0.33 eV too low (21%), and its energies to free an H atom 0.48 eV too high (18%). Some of the measured barriers count from H₂ dissolved in the oxide, which could move that first error by 0.1 eV (6%) either way. Those are all in Si, SiGe, SiC or SiO₂, and no other material's, passivant's or step's energy was checked. This stack's HSE06 barrier for holes from 4H-SiC into amorphous SiO₂, at its (0001) face, is 0.64 eV (23%) under the median of 4 laboratories' measurements, which span 1.1 eV. This stack's HSE06 barrier for electrons from the valence edge of 4H-SiC into amorphous SiO₂, at its (0001) face, is 0.72 eV (12%) under one laboratory's measurement. In 162 cases drawn at random, a wider search from another seed found a top over 0.1 eV lower in r²SCAN for 11, by up to 1.05 eV (65% of its barrier). In 124 cases, VASP's r²SCAN barrier on the same structures differed by 0.01 eV on average (0.9%). A site alone was relaxed once from the clean stack's structure, with no search for lower forms. ", "notes": ["The path was begun for the named step, so a more direct one between these ends can be much lower.", "In HSE06 and r²SCAN the step between the relaxed ends differs from its name, as C181–H283 is bonded at both ends and H283–H284 is parted at both ends."], "conventions": "The reaction energy is the end's less the start's. Each is this route's own local minimum, with the reactants or the products side by side, and their lowest form can lie well under it. Atoms keep their numbers in the clean stack, but for added ones and the site's own H, which follow those, and z runs across the layers. Each near atom is given in one periodic image, so a bond may cross the cell's edge. An IAO charge is an atom's charge in our DFT code's intrinsic atomic orbitals. This thin cell's gap is wider than the bulk's, so it can hold a carrier on atoms that it would leave in a thick layer.", "bonds_in_HSE06": {"broken": ["C163–H284", "Si176–C181", "Si176–H284"], "formed": ["C163–Si176", "C181–H284"]}, "barrier_eV": {"HSE06": 1.01, "HISS": 1.2, "r²SCAN": 0.91}, "reverse_barrier_eV": {"HSE06": 3.52, "HISS": 3.82, "r²SCAN": 3.47}, "reaction_energy_eV": {"HSE06": -2.51, "HISS": -2.62, "r²SCAN": -2.56}, "eV over the neutral dangling bond alone, H₂ in the gas and a hole at the valence edge of 4H-SiC": {"start": {"HSE06": -2.05, "HISS": -2.4, "r²SCAN": -1.5}, "top": {"HSE06": -1.03, "HISS": -1.2, "r²SCAN": -0.59}, "end": {"HSE06": -4.55, "HISS": -5.03, "r²SCAN": -4.06}}, "agreement_of_the_functionals": {"spread_of_the_barrier": "0.29 eV, or 29% of HSE06's barrier", "all_give_the_reaction_energy_one_sign": true}, "paths": {"HSE06": {"distance_along_it_angstrom": [0.0, 0.95, 1.67, 2.35, 3.06, 3.72, 4.39], "uncorrected_energy_eV": [0.0, 1.01, -0.59, -1.44, -2.05, -2.39, -2.5], "lengths_angstrom": {"C163–Si176": [2.3, 1.98, 1.86, 1.81, 1.8, 1.8, 1.79], "C163–H284": [1.14, 1.68, 2.38, 2.78, 3.19, 3.57, 3.92], "Si176–C181": [1.94, 2.09, 2.24, 2.62, 2.92, 3.13, 3.28], "Si176–H284": [1.74, 1.6, 1.73, 1.91, 2.2, 2.54, 2.89], "C181–H284": [2.83, 1.95, 1.22, 1.16, 1.12, 1.11, 1.1], "H283–H284": [3.28, 2.35, 1.73, 1.68, 1.72, 1.75, 1.76]}}, "r²SCAN": {"distance_along_it_angstrom": [0.0, 0.9, 1.63, 2.29, 2.95, 3.56, 4.28], "uncorrected_energy_eV": [0.0, 0.92, -0.5, -1.52, -2.08, -2.41, -2.54], "lengths_angstrom": {"C163–Si176": [2.39, 2.0, 1.86, 1.81, 1.8, 1.8, 1.8], "C163–H284": [1.14, 1.71, 2.4, 2.85, 3.22, 3.56, 3.93], "Si176–C181": [1.94, 2.16, 2.35, 2.66, 2.93, 3.12, 3.28], "Si176–H284": [1.72, 1.58, 1.68, 1.92, 2.21, 2.53, 2.9], "C181–H284": [2.85, 2.12, 1.4, 1.16, 1.12, 1.11, 1.1], "H283–H284": [3.33, 2.46, 1.84, 1.68, 1.72, 1.75, 1.76]}}}, "hydrogen's_vibrations_in_r²SCAN": {"moving_atoms_with_all_others_held": ["H284"], "harmonic_modes_per_cm": {"start": [592, 1260, 2431], "top": ["1071i", 711, 1759], "end": [846, 1040, 2900]}, "zero_point_energy_to_add_eV": {"barrier": {"H": -0.112, "D": -0.08}, "reverse_barrier": {"H": -0.144, "D": -0.102}, "reaction_energy": {"H": 0.031, "D": 0.022}}}, "rates": {"about": "Estimates as (kT/h) exp(−barrier/kT), with any zero-point term above, and with no entropy or tunnelling. They are for atoms that already lie as at that end, so the supply of a reactant isn't in them. A barrier under 0.15 eV has none, nor has a path with no top between its ends, or an end that is held or that lies over a dip. The isotope ratio is from the harmonic partition functions of the modes above. An error of 0.1 eV is a factor of 18 at 125 °C, and of 6 at 400 °C.", "forward at 125 °C": {"log10_per_second": {"HSE06": 1.6, "HISS": -0.9, "r²SCAN": 2.8}, "spread_in_decades": 3.7, "rate_over_that_with_D_for_every_moving_H": 2.7}, "forward at 400 °C": {"log10_per_second": {"HSE06": 6.4, "HISS": 5.0, "r²SCAN": 7.2}, "spread_in_decades": 2.2, "rate_over_that_with_D_for_every_moving_H": 1.9}, "reverse at 125 °C": {"log10_per_second": {"HSE06": -29.8, "HISS": -33.6, "r²SCAN": -29.2}, "spread_in_decades": 4.4, "rate_over_that_with_D_for_every_moving_H": 3.5}, "reverse at 400 °C": {"log10_per_second": {"HSE06": -12.1, "HISS": -14.4, "r²SCAN": -11.8}, "spread_in_decades": 2.6, "rate_over_that_with_D_for_every_moving_H": 2.2}}, "electrons_in_HSE06": {"gap of 4H-SiC, eV": 3.13, "start": {"iao_charges": {"H283": 0.2, "H284": 0.2, "C181": -0.77, "C163": -0.98, "Si176": 1.03}, "localised orbitals over the valence edge of 4H-SiC": [{"eV": 3.02, "spin": "both", "filling": 0.0, "largest_shares": {"Si176": 0.14, "H284": 0.12, "C163": 0.09, "C181": 0.06}}]}, "top": {"iao_charges": {"H283": 0.21, "H284": 0.22, "C181": -0.71, "C163": -0.99, "Si176": 1.0}, "localised orbitals over the valence edge of 4H-SiC": [{"eV": 2.3, "spin": "both", "filling": 0.0, "largest_shares": {"H284": 0.22, "C181": 0.14, "C163": 0.14, "Si175": 0.1}}]}, "end": {"iao_charges": {"H283": 0.19, "H284": 0.19, "C181": -0.8, "C163": -1.09, "Si176": 1.19}, "localised orbitals over the valence edge of 4H-SiC": [{"eV": 2.22, "spin": "both", "filling": 0.0, "largest_shares": {"Si176": 0.37, "C163": 0.06, "C160": 0.06, "C158": 0.06}}]}}, "ends_in_HSE06": {"start": [{"atom": "H283", "bonds_angstrom": {"C181": 1.085}}, {"atom": "H284", "bonds_angstrom": {"C163": 1.136, "Si176": 1.743}, "bond_angles_degrees": [104.4]}, {"atom": "C181", "bonds_angstrom": {"H283": 1.085, "Si176": 1.943, "Si175": 2.014, "Si178": 2.02}, "bond_angles_degrees": [78.2, 83.5, 83.8, 129.8, 130.5, 132.0]}, {"atom": "C163", "bonds_angstrom": {"H284": 1.136, "Si179": 1.893, "Si177": 1.92, "Si148": 1.935}, "bond_angles_degrees": [85.4, 90.1, 109.2, 111.0, 111.6, 146.0]}, {"atom": "Si176", "bonds_angstrom": {"H284": 1.743, "C160": 1.781, "C158": 1.863, "C181": 1.943}, "bond_angles_degrees": [77.7, 100.0, 103.2, 116.1, 123.5, 137.5]}], "end": [{"atom": "H283", "bonds_angstrom": {"C181": 1.084}}, {"atom": "H284", "bonds_angstrom": {"C181": 1.098}}, {"atom": "C181", "bonds_angstrom": {"H283": 1.084, "H284": 1.098, "Si178": 1.945, "Si175": 1.979}, "bond_angles_degrees": [86.7, 107.4, 107.6, 109.2, 120.2, 123.9]}, {"atom": "C163", "bonds_angstrom": {"Si176": 1.794, "Si179": 1.888, "Si177": 1.892, "Si148": 1.919}, "bond_angles_degrees": [96.1, 108.9, 109.1, 112.3, 114.7, 115.2]}, {"atom": "Si176", "bonds_angstrom": {"C160": 1.775, "C163": 1.794, "C158": 1.798}, "bond_angles_degrees": [116.2, 118.1, 119.5]}]}, "near_atoms_in_HSE06_angstrom": {"start": {"H284": [-0.53, 0.52, -0.4], "Si176": [-0.71, -1.15, -0.86], "C163": [-0.37, 1.07, -1.38], "C181": [0.43, -2.0, 0.46], "O277": [1.24, 1.63, 0.8], "Si179": [1.38, 1.55, -0.82], "H283": [0.37, -1.97, 1.55], "Si178": [1.91, -1.54, -0.83], "O222": [-1.3, 2.26, 0.9], "C160": [0.47, -2.03, -1.87], "Si177": [-1.67, 2.31, -0.71], "C153": [2.52, 0.21, -1.37], "Si194": [0.2, 2.7, 1.46], "C158": [-2.49, -1.25, -1.42], "Si148": [-0.42, 0.95, -3.31], "Si175": [0.09, -3.52, -0.82], "O224": [-2.02, -1.05, 2.98], "C165": [1.75, 3.26, -1.42], "C161": [-3.37, 1.74, -1.27], "Si145": [0.45, -1.98, -3.6], "Si170": [-2.96, -2.93, -0.71], "C164": [-1.27, 4.0, -1.35], "Si143": [-2.52, -1.24, -3.31], "C130": [-2.13, 0.5, -3.88], "O244": [0.42, -2.54, 3.82], "C135": [0.01, 2.71, -3.85], "O278": [-0.83, -4.55, 2.65], "Si166": [3.05, -4.45, -0.68], "H191": [2.12, -4.53, 2.44], "Si200": [0.32, -4.16, 3.72], "O279": [3.24, -4.66, 0.97], "O190": [1.72, -4.78, 3.28]}, "top, those over 0.1 Å from the start": {"H284": [0.0, 0.0, 0.0], "Si176": [-0.75, -0.98, -1.02], "C163": [-0.37, 0.94, -1.34], "C181": [0.46, -1.84, 0.45], "H283": [0.39, -1.73, 1.53], "Si177": [-1.64, 2.21, -0.68]}, "end, those over 0.1 Å from the start": {"H284": [0.35, -1.82, 1.13], "Si176": [-0.85, -0.71, -1.26], "C181": [1.09, -2.51, 0.69], "H283": [1.65, -2.96, 1.5], "Si178": [2.02, -1.6, -0.76], "C160": [0.39, -1.93, -1.62], "Si175": [0.16, -3.55, -0.72], "Si145": [0.43, -1.95, -3.45], "H191": [2.07, -4.72, 2.44]}}, "other_routes_in_r²SCAN": ["Its top lies 0.03 eV over the given one's, and in it C160–C181 also forms."], "run_times": ["r²SCAN relaxation in our DFT code (282 atoms): 48 s on 16 vCPUs (AMD EPYC).", "r²SCAN single point with a search for lower states in our DFT code, 5 runs (281 to 283 atoms): 100 to 182 s each on 16 vCPUs (AMD EPYC, Intel Xeon).", "sketches of the reaction's routes from a model of springs: 6 s on 2 vCPUs (AMD EPYC).", "searches for saddles and their ends with a learned potential, and not DFT (283 atoms): 53 s on one shared H100.", "r²SCAN single point in our DFT code, 4 runs (283 atoms): 40 to 51 s each on 16 vCPUs (AMD EPYC).", "r²SCAN relaxation of a reaction's end in our DFT code, 9 runs (281 to 283 atoms): 63 to 164 s each on 16 vCPUs (AMD EPYC, Intel Xeon, Intel Xeon 6975P-C).", "search of the reaction's routes with the learned potential PET-MAD (283 atoms): 1,237 s on 16 vCPUs (AMD EPYC).", "r²SCAN elastic band in our DFT code, 2 runs (283 atoms): 713 to 1,227 s each on 16 vCPUs (AMD EPYC).", "HSE06 relaxation in our DFT code (282 atoms): 221 s on 16 vCPUs (AMD EPYC).", "HSE06 single point with a search for lower states in our DFT code, 2 runs (281 to 282 atoms): 29 to 31 s each on one H200.", "HSE06 relaxation of a reaction's end in our DFT code, 2 runs (283 atoms): 367 to 402 s each on 16 vCPUs (AMD EPYC 9755, Intel Xeon 6975P-C).", "HSE06 elastic band in our DFT code (283 atoms): 1,115 s on 32 vCPUs (AMD EPYC).", "HSE06 single point with a search for lower states in our DFT code, 3 runs (283 atoms): 486 to 763 s each on 32 vCPUs (AMD EPYC, Intel Xeon).", "HSE06 relaxation of a reaction's end in our DFT code (281 atoms): 18 s on one H200.", "HISS single point with a search for lower states in our DFT code, 3 runs (283 atoms): 560 to 950 s each on 32 vCPUs (AMD EPYC, Intel Xeon).", "HISS single point with a search for lower states in our DFT code, 2 runs (281 to 282 atoms): 45 to 53 s each on one H200.", "r²SCAN displacements of hydrogen in our DFT code, 3 runs (283 atoms): 162 to 303 s each on 16 vCPUs (AMD EPYC, Intel Xeon, Intel Xeon 6975P-C)."]}